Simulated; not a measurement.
{"formula": "MgSeO4", "space_group": "Pnma", "property": "Seebeck coefficient against doping and temperature", "of": {"carriers": "holes"}, "method": {"name": "Boltzmann equation at a constant relaxation time, on HSE06's bands with spin–orbit coupling, as our own script fitted them to its levels and r²SCAN's", "program": "The DFT code and BoltzTraP2 26.3.1", "known_error": "In our only tests with gaps over 1 eV in r²SCAN, on three oxides and TiCoSb, whose gaps reach 2.2 eV, it fell short of all 14 measured coefficients, typically by a third. Our checks add no k-points between the lines that a note describes, so a value can occasionally be off by several times what they show, above all where many bands cross near an edge, as in a supercell."}, "notes": ["Each mass is that of one parabolic band with as many holes and the same conductivity or Seebeck coefficient.", "The values without an axis are for grains of all orientations side by side.", "While one sign of carrier conducts, the coefficient depends on how the relaxation time changes with energy, and not on its length. The second set of values has scattering in proportion to the density of states, which in doped crystals missed measurements by more, nearly always falling short, and sometimes had the wrong sign.", "Doping only moves the Fermi level in the static crystal's bands, which is crude at 10²¹ per cm³. Phonon drag and polarons are left out, and whether the crystal can be so doped or so heated isn't calculated.", "The remaining notes are on the crystal's structure and ground state.", "The gap in r²SCAN is typically 20 to 30% too narrow, by our tests."], "caution": "Some of these results are doubtful; see the notes after them.", "values": {"net_doping_per_cm3": [1e+18, 1e+19, 1e+20, 1e+21], "seebeck_coefficient_microvolt_per_K": {"300 K": [675, 477, 282, 112], "600 K": [763, 565, 367, 178], "900 K": [813, 615, 417, 223]}, "seebeck_coefficient_with_scattering_by_density_of_states_microvolt_per_K": {"300 K": [618, 420, 226, 62], "600 K": [704, 506, 308, 119], "900 K": [756, 558, 360, 165]}, "seebeck_coefficient_by_axis_microvolt_per_K": {"a": {"300 K": [679, 481, 287, 119], "600 K": [766, 568, 370, 180], "900 K": [812, 614, 416, 221]}, "b": {"300 K": [648, 450, 253, 72], "600 K": [752, 554, 358, 183], "900 K": [838, 640, 443, 258]}, "c": {"300 K": [678, 480, 285, 114], "600 K": [762, 563, 366, 174], "900 K": [808, 610, 412, 216]}}, "conductivity_over_relaxation_time_1e18_per_ohm_m_s": {"300 K": [0.011, 0.11, 1.1, 9.3], "600 K": [0.0079, 0.079, 0.78, 6.9], "900 K": [0.0054, 0.054, 0.54, 4.9]}, "conductivity_over_relaxation_time_by_axis_1e18_per_ohm_m_s": {"a": {"300 K": [0.015, 0.15, 1.5, 13], "600 K": [0.011, 0.11, 1.1, 10], "900 K": [0.0079, 0.079, 0.78, 7.1]}, "b": {"300 K": [0.0041, 0.041, 0.4, 2.7], "600 K": [0.0025, 0.024, 0.24, 2.0], "900 K": [0.0017, 0.017, 0.17, 1.6]}, "c": {"300 K": [0.013, 0.13, 1.3, 12], "600 K": [0.0098, 0.098, 0.97, 8.6], "900 K": [0.0066, 0.066, 0.65, 5.9]}}, "fermi_level_below_the_valence_band_top_eV": {"300 K": [-0.14, -0.08, -0.02, 0.07], "600 K": [-0.34, -0.22, -0.1, 0.03], "900 K": [-0.58, -0.4, -0.22, -0.03]}, "conductivity_mass_in_electron_masses": {"300 K": [2.6, 2.6, 2.6, 3.0], "600 K": [3.6, 3.6, 3.6, 4.1], "900 K": [5.2, 5.2, 5.3, 5.8]}, "seebeck_mass_in_electron_masses": {"300 K": [4.1, 4.1, 4.1, 4.1], "600 K": [4.0, 4.0, 4.0, 3.9], "900 K": [4.0, 4.0, 4.0, 3.9]}, "highest_power_factor_over_relaxation_time_1e10_W_per_m_K2_s": {"300 K": 12, "600 K": 22, "900 K": 24}, "doping_at_that_power_factor_per_cm3": {"300 K": 6e+20, "600 K": 1e+21, "900 K": 1e+21}, "seebeck_coefficient_at_that_power_factor_microvolt_per_K": {"300 K": 150, "600 K": 178, "900 K": 223}, "gap_of_these_bands_eV": 5.63}, "structure": {"cell": {"a": 9.035, "b": 6.712, "c": 4.918}, "sites": [["Mg", "4a", 0, 0, 0], ["Se", "4c", 0.1808, 0.25, 0.4756], ["O", "4c", 0.1219, 0.25, 0.7941], ["O", "4c", 0.3644, 0.25, 0.4444], ["O", "8d", 0.1247, 0.0467, 0.3281]], "relaxed_in": "r²SCAN", "starting_structure": "a calculated one from the Materials Project"}, "ground_state": {"method": "r²SCAN", "program": "dft", "energy_above_hull_meV_per_atom": 0, "magnetic_order": "none"}, "notes_on_the_results": {"notes": ["The bands are r²SCAN's, corrected by a fit to HSE06's own levels at 38 k-points. Near the edges the fit misses a point that is left out of it by about 3 meV, on average.", "The bands have a gap of 5.63 eV, against a gap of 4.31 eV in r²SCAN with spin–orbit coupling.", "Within 0.3 eV of their top, the valence bands have maxima at the zone-boundary point k = (0, 0.5, 0) (one valley, shared by 2 bands), at a point near k = (0, 0, 0.35) (2 valleys, 0.15 eV lower), at a point near k = (0, 0, 0.15) (2 valleys, 0.19 eV lower), at the zone-boundary point k = (0.5, 0.5, 0) (one valley, 0.26 eV lower) and further off at other points. Here k is in the reciprocal axes of the conventional cell. Valleys with a barrier of under 15 meV between them count as one. Where two bands cross, the interpolation can make the crossing look like a valley.", "The sums count the calculated bands' states within 1.2 eV of the band edges, with BoltzTraP2's limit on the Fermi function's argument (fd._FD_XMAX) set to 60. For the second set, our script finds the mean squared velocity at each energy in bins of 0.005 meV, on up to eight randomly shifted k-meshes.", "BoltzTraP2 interpolated the bands from 302 k-points that symmetry leaves distinct, and misses further points near the edges by about 1 meV. The crystal's lattice planes lie up to 9.0 Å apart, so each k-point near a band edge was put on a line of 12 across the zone, at right angles to those planes. As a check, the sums were repeated with lines of half as many, and with a Fourier series that is smoother from one line to the next, each time with other random shifts. That changes the given tables of Seebeck coefficients and conductivities by 4% or less, with a coefficient's size taken as at least 86 μV/K and at most 500.", "The highest power factor is sought among the dopings of 10¹⁷ to 10²¹ per cm³ that give the coefficient the carriers' own sign, and leave the Fermi level within 0.5 eV of the gap. At 600 and 900 K it is still rising at one of those limits."]}, "run_times": {"this_property": ["r²SCAN+SOC single point with band energies, 4 runs (24 atoms, 36 k-points): from 15 s (bands at 8 k-points) to 45 s (bands at 79 k-points) on 16 vCPUs (AMD EPYC), summing to 1.8 min.", "Gaussian-process model of a hybrid's correction to the bands, 3 runs: 1 to 2 s each on 4 vCPUs (AMD EPYC), summing to 5 s.", "HSE06+SOC single point with band energies, 5 runs (24 atoms, 18 k-points, bands at 6 k-points, light settings): 75 to 94 s each on 32 vCPUs (AMD EPYC), summing to 7.0 min.", "r²SCAN+SOC single point with band energies, 3 runs (24 atoms, 36 k-points): from 36 s (bands at 68 k-points) to 1.8 min (bands at 67 k-points) on 16 vCPUs (Intel Xeon), summing to 3.4 min.", "BoltzTraP2, band interpolation and Boltzmann transport, 3 runs (24 atoms, 16 bands): from 33 s (204 irreducible k-points) to 37 s (302 irreducible k-points) on 4 vCPUs (AMD EPYC), summing to 1.7 min.", "BoltzTraP2, band interpolation and search for valleys (24 atoms, 16 bands, 106 irreducible k-points): 4 s on 4 vCPUs (AMD EPYC).", "Together these used 5.2 vCPU-hours."]}}